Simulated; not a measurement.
{"formula": "AgCoO2", "space_group": "P6_3/mmc", "property": "point defect", "of": {"defect": "interstitial Ag"}, "method": {"name": "r²SCAN supercell at one k-point, searched from several starting structures in PBEsol, corrected for its size, and set against HSE06's band edges", "program": "VASP 6.6.1, with our DFT code for the band edges and the permittivity, and pydefect 0.10.1 for the correction"}, "notes": ["Charges from +3 to −1 were calculated, in a supercell of 144 atoms whose images lie 8.6 Å apart. There, at one mean-value k-point, away from Γ, VASP relaxed twelve defect structures with PBEsol, and then, with r²SCAN, the best at each charge that the defect held. A relaxation stops, often at its first step in the second functional, once it is predicted to gain under 4 meV more in the first or 8 meV in the second, and that gain is counted. One that runs out of steps may have up to 50 meV left. The size correction (after Kumagai and Oba) uses a static permittivity of 11.2 to 13.1 by axis.", "Where Ag has a partly filled d or f shell, its levels are less sure, since r²SCAN misplaces such a shell. This method has missed carriers that trap themselves on low-spin Co in its oxides, so it may miss one on Co here, and a level near a band edge may in truth be deeper.", "O₂ is taken as no richer than at 1000 K and 1 bar, and all else is at 0 K.", "The remaining notes are on the crystal's structure and ground state.", "r²SCAN puts Cu's and Ag's filled d levels too high, so such a compound's gap is typically 0.8 to 1.5 eV too narrow, and can close."], "caution": "Some of these results are doubtful; see the notes after them.", "values": {"host_band_gap_eV": 2.76, "stable_charges": [1, 0], "further_charges_may_be_stable": true, "transition_levels": [{"charges": "+1/0", "above_valence_band_eV": null, "below_conduction_band_eV": null}], "formation_energy_with_fermi_level_at_valence_band_top_eV": {"+1": 4.16, "0": null}, "formation_energy_with_fermi_level_in_mid_gap_eV": 5.53, "growth_for_these_energies": {"favours_the_defect": "most", "chemical_potentials_from_elements_at_0_K_eV": {"Ag": 0.0}, "in_equilibrium_with": ["elemental Ag"]}, "opposite_growth": {"chemical_potentials_from_elements_at_0_K_eV": {"Ag": -0.07}, "in_equilibrium_with": ["O₂ gas at 1000 K and 1 bar", "solid Co₃O₄ from the Materials Project"], "adds_to_formation_energy_eV": 0.07}, "unpaired_electrons": {"+1": 0, "0": 1}}, "structure": {"cell": {"a": 2.859, "c": 24.565}, "sites": [["Ag", "2a", 0, 0, 0], ["Ag", "2c", "1/3", "2/3", 0.25], ["Co", "4f", "1/3", "2/3", 0.625], ["O", "4e", 0, 0, 0.0861], ["O", "4f", "1/3", "2/3", 0.1639]], "relaxed_in": "r²SCAN", "starting_structure": "a calculated one from the Materials Project"}, "ground_state": {"method": "r²SCAN", "program": "our DFT code", "energy_above_hull_meV_per_atom": 0, "magnetic_order": "none"}, "notes_on_the_results": {"notes": ["Aligned by the mean electrostatic potential, HSE06's valence-band top lies 1.18 eV below r²SCAN's, and its conduction-band bottom 0.53 eV above r²SCAN's, whose gap is 1.04 eV with the supercell's settings. Unless it is said below, a deep level stays put while those edges move, so its depth changes by that edge's shift.", "No negative state was found to be stable in the gap (though the crossing (0/−1) lies only 0.09 eV inside the conduction band). It isn't clear whether one of its orbitals shifts with a band edge from r²SCAN to HSE06, which leaves its donor level (between 0.36 and 0.89 eV below the conduction-band bottom) unsettled.", "At a charge of +1, it has 3 O at 2.11 to 2.16 Å and 3 Ag at 2.42 Å. At a charge of 0, with one unpaired electron and 39% of the atoms' spin on three Ag, one Co and two O, it has 2 O at 2.08 Å and 2 Ag at 2.40 Å, and 2 Ag atoms have moved 0.7 Å away from it.", "At a charge of 0 the defect can capture a hole from the valence-band top, which frees 1.86 eV. Its luminescence isn't settled, since its level (+1/0) turns on whether one of its orbitals moves with a band edge, which is in doubt, so these numbers are only for information. The atoms then rearrange, by 54.1 amu^½ Å in mass-weighted distance, and give 0.03 eV to phonons, so the emission peaks at 1.84 eV. An atom moves by 1.5 Å or more, so that distance is too long if a like site lies nearer. They relax too little within the cell for the phonons' energy to be told from noise, but by a classical estimate the band is 0.09 eV wide at half its height at 300 K. As it came, that energy is 85 meV, for a Huang–Rhys factor of 0.3, which is only for information. The two states' parabolas cross 30.2 eV up, which is the classical barrier to capture without light. Any error in HSE06's gap passes into these energies.", "These numbers aren't settled, and are only for information. With the Fermi level at the valence-band top, the formation energy came out at 6.02 eV at a charge of 0 and 8.86 eV at −1. Counted from the valence-band top, the runs put the level (+1/0) at 1.86 eV.", "Each charge's spin was chosen at a k-point that splits degenerate levels, and in PBEsol unless another came close there, so a higher one may be the true one. Only its likeliest places were calculated, so a lower one may have been missed. Only the nearest neighbours are listed, so longer bonds may be left out. The host's Co may turn high-spin beside a defect, which wasn't sought, so lower states may have been missed. HSE06 may make the gap of a non-magnetic compound of Co far too wide, as it does pyrite's by over 1 eV, so levels may lie nearer one edge or both than is given. The edges' error also passes into the formation energies of charged states, and of those with a shallow or localised carrier."], "on_the_method": {"known_error": "This sort of defect wasn't checked systematically, but donors' levels deeper than 0.1 eV were 0.4 eV from measured ones on average, and anion vacancies' 0.6 eV; formation energies were 0.5 eV off for Schottky and Frenkel pairs, nearly all in halides, and a like calculation of neutral oxygen vacancies was 0.8 eV off."}}, "run_times": {"this_property": ["Our DFT code, r²SCAN single point (16 atoms, 64 k-points): 5 s on 4 vCPUs (AMD EPYC).", "Our DFT code, HSE06 single point with band energies (16 atoms, 200 k-points, bands at 4 k-points): 2.2 min on 16 vCPUs (Intel Xeon).", "Our DFT code, r²SCAN single point with band energies (16 atoms, 200 k-points, bands at 4 k-points): 9 s on 4 vCPUs (AMD EPYC).", "Our DFT code, r²SCAN DFPT Γ-point phonons, permittivity and Born charges with their ground state (16 atoms, 242 k-points, further k-points of its own for the field's response): 3.3 min on 16 vCPUs (Intel Xeon).", "pydefect, finite-size charge corrections, 14 runs: 2 s each on 4 vCPUs, summing to 28 s.", "Its runs, timed or not, include those on the perfect crystal, and any on an element, but not those behind its hull of competing phases."]}}